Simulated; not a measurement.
{"formula": "KInUCl6", "space_group": "P-31c", "property": "magnetic ground state among collinear orders", "method": {"name": "r²SCAN+U (U = 1 eV on uranium)", "program": "dft", "known_error": "On oxides and halides of Ce and uranium we have tested it on only two measured magnets, which are too few to give its error."}, "notes": ["The moments are spins alone, and a site's is that within a sphere whose radius is about 0.4 of its atom's shortest bond.", "The values with spin–orbit coupling rest on a further run, with no atom moved and the spins started along c. All the others leave it out. A small change in an actinide's spin doesn't show that the coupling matters little.", "The moments on uranium are the spins alone, without the orbital moment, which opposes the spin and is usually as large or larger. The real moments on uranium, and their order, may be quite different, or they may vanish.", "In our tests on UO₂, CeO₂ and CeF₃, the gap in r²SCAN+U was about 1 to 3 eV too narrow (against the measured gaps in Chen and Kaltsoyannis, J. Phys. Chem. C 126, 11426, 2022; Lukens et al., Chemical Science, 2023; and Itoh et al., Journal of Luminescence, 2009).", "With spin–orbit coupling a gap in r²SCAN+U is usually too narrow, so it needn't be nearer the real one than the gap without."], "caution": "Some of these results are doubtful; see the notes after them.", "values": {"magnetic_order": "ferromagnetic", "kind_of_order_is_decided_in_this_method": false, "net_moment_μB_per_formula_unit": 2.0, "magnetisation_T": 0.074, "site_moments_μB": {"U": 1.89}, "with_spin_orbit": {"sizes_of_spin_moments_μB": {"U": 1.78}, "net_spin_moment_μB_per_formula_unit": 1.9}, "without_it_on_the_same_k_points": {"sizes_of_spin_moments_μB": {"U": 1.89}, "net_spin_moment_μB_per_formula_unit": 2.0}}, "structure": {"cell": {"a": 7.706, "c": 12.214}, "sites": [["K", "2b", 0, 0, 0], ["In", "2c", "1/3", "2/3", 0.25], ["U", "2d", "2/3", "1/3", 0.25], ["Cl", "12i", 0.0514, 0.3849, 0.6271]], "relaxed_in": "r²SCAN+U (U = 1 eV on uranium)", "starting_structure": "a calculated one from the Alexandria database"}, "ground_state": {"method": "r²SCAN+U", "program": "dft", "energy_above_hull_meV_per_atom": 73}, "notes_on_the_results": {"notes": ["The magnetic order is undecided, since the lowest states are too close to rank with confidence. One of them has opposed spins and no net moment, and the values are for another. The spins lie 7.6 Å or more apart and hardly couple, so they would be paramagnetic at all but the lowest temperatures.", "This is the lowest state found from six collinear starts. With the full k-points, and relaxed only where that promised a gain, the best other state, in which the share of U–U pairs that are opposed is all at 7.56 Å, lies within 0.1 meV per U of it.", "The electrons with a U may settle in several states, and this is the lowest that a search found in this cell."]}}